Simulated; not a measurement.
{"formula": "Li2ZrF6", "space_group": "P2_1/c", "property": "effective masses", "method": {"name": "r²SCAN without spin–orbit coupling or phonons, as the bare bands' conductivity masses, averaged over each edge's carriers at 300 K", "program": "The DFT code and BoltzTraP2 26.3.1"}, "notes": ["A carrier's mass is the harmonic mean over directions.", "The distance to the next band is the least at one k-point, among the states within 0.1 eV of the edge.", "Values are capped at 50 mₑ. A heavier mass is only rough, and the interpolation's noise can make it far too light.", "Coordinates of k are in the reciprocal axes of the conventional cell.", "The remaining notes are on the crystal's structure and ground state.", "The measured crystal that matches it was made under high pressure, and may be only metastable at normal pressure.", "The gap of a halide in r²SCAN is typically 25 to 35% too narrow, by our tests."], "caution": "Some of these results are doubtful; see the notes after them.", "values": {"electron_mass_mₑ": 12, "electron_masses_by_direction_mₑ": {"along b": 7.9, "at 2° from a": 8.6, "at 2° from the normal to the ab plane": "over 50"}, "electron_density_of_states_mass_mₑ": 13, "effective_density_of_conduction_states_at_300_K_per_cm3": 1.2e+21, "conduction_bottom_at": "near k = (0, 0.43, 0)", "distance_to_the_next_conduction_band_eV": 0.0, "hole_mass_mₑ": 9.8, "hole_masses_by_direction_mₑ": {"at 6° from the normal to the bc plane": 5.0, "along b": 18, "at 6° from c": 20}, "hole_density_of_states_mass_mₑ": 11, "effective_density_of_valence_states_at_300_K_per_cm3": 9.3e+20, "valence_top_at": "Γ", "distance_to_the_next_valence_band_eV": 0.0}, "structure": {"cell": {"a": 7.444, "b": 4.904, "c": 10.898, "beta": 107.04}, "sites": [["Li", "4e", 0.0369, 0.0339, 0.1601], ["Li", "4e", 0.4078, 0.0021, 0.8057], ["Zr", "4e", 0.2547, 0.0115, 0.5015], ["F", "4e", 0.0454, 0.7292, 0.0428], ["F", "4e", 0.1024, 0.6343, 0.8237], ["F", "4e", 0.2472, 0.1388, 0.902], ["F", "4e", 0.249, 0.2582, 0.1546], ["F", "4e", 0.3993, 0.7296, 0.1541], ["F", "4e", 0.4549, 0.686, 0.9259]], "relaxed_in": "r²SCAN", "starting_structure": "a measured one from the Crystallography Open Database"}, "ground_state": {"method": "r²SCAN", "program": "dft", "energy_above_hull_meV_per_atom": 0, "magnetic_order": "none"}, "notes_on_the_results": {"notes": ["Electrons, whose edge lies at a point near k = (0, 0.43, 0): 7.92 mₑ along b, 8.56 at 2° from a and 58 at 2° from the normal to the ab plane, with a harmonic mean of 11.5. Their density-of-states mass, with all bands and valleys, is 13.3 mₑ. At the edge's own wavevector, the next band lies 0.02 eV higher. Among the states within 0.1 eV of the edge, that vertical distance falls to zero."], "on_the_method": {"known_error": "We have no test on bands as narrow as its electrons' and holes', whose masses depend strongly on the functional, and whose real carriers often hop as small polarons."}}, "run_times": {"this_property": ["r²SCAN single point with band energies, 5 runs (36 atoms, 24 k-points): from 11 s (bands at 44 k-points) to 32 s (bands at 320 k-points) on 16 vCPUs (AMD EPYC), summing to 1.8 min.", "r²SCAN single point with band energies, 2 runs (36 atoms, 24 k-points): 15 s (bands at 5 k-points) and 15 s (bands at 2 k-points) on 4 vCPUs (AMD EPYC).", "BoltzTraP2, band interpolation and Boltzmann transport (36 atoms, 18 bands, 389 irreducible k-points): 26 s on 4 vCPUs (AMD EPYC).", "Together these used 32 vCPU-minutes."]}}